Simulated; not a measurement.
{"formula": "LaPtO3", "space_group": "C2/m", "property": "Bader charges", "method": {"name": "r²SCAN, with Bader's analysis of the density", "program": "our DFT code", "known_error": "In our tests on over 100 crystals, our DFT code's and VASP's mean charges of an element differed by 0.01 e in the median, and by about 0.3 e at most, in perchlorates, where our DFT code's match a calculation with all the electrons."}, "notes": ["Sites are numbered by element in the order of the structure's list, and are given only where an element's atoms differ by 0.05 e or more.", "A Bader charge is not an oxidation state: in a salt it's usually smaller, and in an alloy it also counts how the atoms share the space.", "Our own script averages the atoms' charges, and gives any maximum of the density on a bond between two like atoms of a non-metal or metalloid to those atoms.", "The values leave out spin–orbit coupling.", "The remaining notes are on the crystal's structure and ground state.", "In our tests on compounds of Rh, Ir, Pd, Pt or Au with oxygen or a halogen, the gap in r²SCAN was typically 30 to 50% narrower than HSE06's, which may itself be too wide."], "values": {"mean_charges_e": {"La": 2.14, "Pt": 1.19, "O": -1.11}, "charges_of_unlike_sites_e": {"Pt1": 0.84, "Pt2": 1.54, "O1": -1.2, "O2": -1.07}, "mean_basin_volumes_Å3": {"La": 17.9, "Pt": 15.6, "O": 11.5}}, "structure": {"cell": {"a": 10.749, "b": 5.36, "c": 5.025, "beta": 109.89}, "sites": [["La", "4i", 0.2314, 0, 0.7198], ["Pt", "2a", 0, 0, 0], ["Pt", "2d", 0, 0.5, 0.5], ["O", "4i", 0.3107, 0, 0.2221], ["O", "8j", 0.0835, 0.2471, 0.3115]], "relaxed_in": "r²SCAN", "starting_structure": "a calculated one from the Alexandria database"}, "ground_state": {"method": "r²SCAN", "program": "our DFT code", "energy_above_hull_meV_per_atom": 52, "magnetic_order": "none"}, "run_times": {"this_property": ["Our DFT code, r²SCAN single point with Bader charges (10 atoms, 300 k-points): 13 s on 4 vCPUs (AMD EPYC)."]}}